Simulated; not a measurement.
{"formula": "Ba4LaO5", "space_group": "I4", "property": "surface energy and work function", "of": {"face": "(1 0 1)", "terminations": ["half a plane of O, with Ba at 0.60 Å, O at 1.20 Å, Ba at 1.53 Å and O at 2.02 Å beneath it as cut", "half a plane of O, with Ba at 0.32 Å and O at 0.91 Å beneath it as cut"]}, "method": {"name": "r²SCAN on a slab", "program": "dft", "known_error": "In our r²SCAN tests, work functions were 0.2 eV too low on average and up to 0.7 (37 faces of 16 crystals), and five elements' mean surface energies within 21% of measurement; compounds' are untested."}, "notes": ["The surface stress is rough: in our test on one face of a metal, it went from 0.8 to 1.9 N/m with the mesh and the thickness.", "The cut leaves half of one plane on each side, and a face that ends in a whole plane can have very different values.", "The cut breaks 18.2 Ba–O (2.74 to 2.98 Å) and 2.3 La–O (2.50 to 2.96 Å) bonds per nm², for the two new faces together.", "The slab's two sides differ, so its energy and stress are their means, and any pair of numbers is in the order of the terminations.", "The slab is bare and stoichiometric. A learned potential (PET-OMat) chose its cut and starting positions, from which r²SCAN relaxed it, with its middle held. A reconstruction may have been missed, and no other thickness was tried."], "caution": "Some of these results are doubtful; see the notes after them.", "values": {"mean_surface_energy_J_per_m2": 0.53, "work_function_eV": [2.25, 2.33], "mean_tensile_surface_stress_averaged_over_directions_N_per_m": 0.2, "outer_atoms_move_out_from_slab_middle_A": [{"O": -0.8}, {"O": -0.56}]}, "structure": {"cell": {"a": 8.622, "c": 5.458}, "sites": [["Ba", "8c", 0.1005, 0.3004, 0], ["La", "2a", 0, 0, 0.4885], ["O", "2a", 0, 0, 0.0305], ["O", "8c", 0.0921, 0.2715, 0.4995]], "relaxed_in": "r²SCAN", "starting_structure": "a calculated one from the Alexandria database", "slab": {"atoms": 60, "thickness_A": 13.8, "surface_cell": {"a": 6.68, "b": 13.36, "gamma": 99.6}}}, "ground_state": {"method": "r²SCAN", "program": "dft", "energy_above_hull_meV_per_atom": 28, "magnetic_order": "none"}, "notes_on_the_results": {"notes": ["Those differ slightly, which adds to the error of any difference between the runs, and can by itself fail a check.", "Relaxing moves Ba atoms by up to 1.4 Å, so the values are of a face that has rearranged, and may no longer end as it was cut.", "Another cut of this face gives 0.5 J/m², as the mean of its two sides."]}, "run_times": {"this_property": ["The learned potential PET-OMat, first guess at the structure, which DFT may not use (10 atoms): 12 s on 4 vCPUs (AMD EPYC).", "The learned potential PET-OMat, screening and relaxations of candidate slabs, 3 runs (at most 112 atoms): from 39 s (1 face) to 5.0 min (14 faces) on 16 vCPUs (AMD EPYC), summing to 6.6 min.", "r²SCAN relaxation in a fixed cell, 3 runs (cell with vacuum): from 94 s (30 atoms, 49 k-points, 6 steps) to 2.6 min (60 atoms, 18 k-points, 7 steps) on 16 vCPUs (AMD EPYC), summing to 5.8 min.", "r²SCAN single point, 3 runs (cell with vacuum): from 99 s (30 atoms, 100 k-points) to 2.2 min (30 atoms, 81 k-points) on 16 vCPUs (AMD EPYC), summing to 5.9 min.", "r²SCAN single point, 2 runs (10 atoms): 88 s (1,215 k-points) and 90 s (960 k-points) on 4 vCPUs (AMD EPYC 9R45).", "r²SCAN single point, 3 runs: from 44 s (10 atoms, 1,100 k-points) to 3.0 min (60 atoms, 45 k-points, cell with vacuum) on 16 vCPUs (AMD EPYC), summing to 5.1 min.", "r²SCAN relaxation in a fixed cell (30 atoms, 36 k-points, cell with vacuum, 8 steps): 37 s on one H100 GPU.", "Together these used 6.5 vCPU-hours and 37 s of an H100.", "These runs were for 4 cuts of its faces together."]}}